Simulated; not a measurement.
{"material": "TiS on Ge(001)", "family": "metallic compounds on silicon and germanium", "design": {"semiconductor": "Ge", "face": "(001)", "contact": "TiS"}, "name": "TiS on Ge(001)", "semiconductor": "Ge", "semiconductor_face": "(001)", "contact": "TiS", "contact_structure": "relaxed from COD 9008918", "contact_space_group": "P6_3/mmc", "spin": "none, so any magnetic order is left out", "terminating_element": null, "segregated_element": null, "method": "Periodic cells of alternating semiconductor and contact, each with two interfaces and its own orientation of the contact, which takes the strain. The learned potential PET-MAD chose each cell's endings and arrangement. Our DFT code then relaxed all but the semiconductor's middle in r²SCAN (PAW, 480 eV). A barrier joins r²SCAN's Fermi level to the bulk's HSE06 band edges through the electrostatic potential in that middle, with spin–orbit coupling in the valence edge. It and the interface energy are means of the cell's two interfaces. The interface energy is against the bulk semiconductor and the strained contact, whose strain energy is the learned potential's, at the chemical potentials given, which are in the middle of any range that is left free, and against the pure element for any added atoms. That with no reservoir has each cell at the potentials that favour it least, of those that the two crystals allow. A relaxation has settled once its forces are under 0.12 eV/Å and the next step promises under 0.03 eV, or once they are under 0.35 eV/Å and two steps have gained under 0.03 eV.", "check_against_measurements": {"summary": "This method failed its comparison with measurements on such contacts. Against published barriers of 12 compound contacts on Si and Ge, half of them sputtered nitrides and most with one reading, it was 0.30 eV off (root mean square). The difference between two contacts was 0.36 eV off, which is worse than the 0.26 eV of predicting none, and had the right sign in only 7 of 18 pairs that differ by 0.2 eV or more. Three of the nitrides, including the worst miss, had an amorphous layer at the interface, which the calculation lacks, but it fails without them too. SiGe and interface energies are unchecked. So these values are this method's, and aren't known to be a real contact's.", "properties": {}}, "known_limit": "In the comparison with measurements, six of the seven contacts on Ge whose electron barriers were calculated under 0.35 eV measure 0.49 to 0.60 eV. So a low calculated electron barrier on Ge, or a high one for holes, is probably not a real contact's.", "notes": ["every interface is clean and at 0 K; the search lets the outer 3 to 4 Å of each crystal mix, which for a reactive metal can take up most or all of the contact, as that may be only 11 Å thick", "the search is short and can miss the lowest arrangement, and the barriers have no image lowering or band bending", "the k-mesh is shifted to leave out the zone's centre, so states at a band's very edge aren't sampled; a negative barrier means that the Fermi level lies in the band, and its size is rough", "VASP supplied the band edges' small steps from the k-mesh to the true extrema, and the spin–orbit shift"], "caution": "Some of these results are doubtful; see the notes after them.", "electron_barrier_eV": 0.62, "hole_barrier_eV": 0.03, "hse06_band_gap_eV": 0.65, "interface_energy_J_per_m2": 1.0, "interface_energy_with_no_reservoir_J_per_m2": 1.8, "values_are": "means over the cells", "cells_without_a_result": 0, "barrier_standard_error_eV": 0.08, "barrier_standard_error_is": "from the 0.14 eV by which such a contact's cells usually scatter", "chemical_potentials_against_the_elements_eV": {"Ge": 0.0, "Ti": -1.59, "S": -1.59}, "cells": [{"contact_face": "(0001)", "contact_strains_percent": [4.2, 0.3], "area_angstrom2": 48.3, "formula": "Ge49S30Ti27", "electron_barrier_eV": 0.72, "hole_barrier_eV": -0.07, "interface_energy_J_per_m2": 0.83, "k_mesh": [6, 4, 1], "largest_force_eV_per_angstrom": 0.111, "relaxation_settled": true, "thickest_mixed_layer_angstrom": 0.0, "contact_atoms": 57, "contact_atoms_over_3.6_angstrom_from_the_semiconductors": 49, "structure_from_the_learned_potential": {"lattice_angstrom": [[4.013, 4.013, 0.0], [-8.027, 4.013, 0.0], [-3.116, 0.897, 42.222]], "species": ["S", "S", "S", "S", "S", "Ti", "Ti", "Ti", "Ti", "Ti", "S", "S", "S", "S", "S", "Ti", "Ge", "Ge", "Ge", "Ge", "Ge", "Ge", "Ge", "Ge", "Ge", "Ge", "Ge", "Ge", "Ge", "Ge", "Ge", "Ge", "Ge", "Ge", "Ge", "Ge", "Ge", "Ge", "Ge", "Ge", "Ge", "Ge", "Ge", "Ge", "Ge", "Ge", "Ge", "Ge", "Ge", "Ge", "Ge", "Ge", "Ge", "Ge", "Ge", "Ge", "Ge", "Ge", "Ge", "Ge", "Ge", "Ge", "Ge", "Ge", "Ge", "Ti", "S", "S", "S", "S", "S", "Ti", "Ti", "Ti", "Ti", "Ti", "S", "S", "S", "S", "S", "Ti", "Ti", "Ti", "Ti", "Ti", "S", "S", "S", "S", "S", "Ti", "Ti", "Ti", "Ti", "Ti", "S", "S", "S", "S", "S", "Ti", "Ti", "Ti", "Ti", "Ti"], "cartesian_positions_angstrom": [[1.031, 2.814, -16.428], [-3.784, 7.601, -16.431], [-2.193, 2.0, -16.428], [-1.371, 5.187, -16.4], [-4.61, 4.394, -16.398], [-0.34, 1.446, -14.857], [-5.164, 6.333, -14.81], [-2.752, 3.851, -14.795], [0.559, 4.646, -14.785], [-1.953, 7.001, -14.781], [-6.473, 4.868, -13.419], [-4.08, 2.474, -13.375], [-3.37, 5.688, -13.363], [-0.889, 3.348, -13.363], [2.388, 4.123, -13.262], [-0.188, 1.607, -12.004], [-3.983, 5.341, -11.063], [-3.938, 2.792, -11.037], [1.772, 1.985, -10.149], [-1.796, 2.058, -9.986], [-1.961, 6.027, -9.856], [1.979, 3.992, -8.644], [-6.086, 4.09, -8.54], [-1.905, 3.995, -8.464], [3.953, 4.003, -7.131], [-4.015, 4.033, -7.138], [0.076, 4.013, -7.07], [-4.015, 6.021, -5.69], [-0.002, 1.989, -5.684], [0.006, 6.045, -5.687], [-2.007, 2.007, -4.257], [-2.007, 6.02, -4.257], [-6.02, 6.02, -4.257], [-2.007, 4.013, -2.838], [-6.02, 4.013, -2.838], [2.007, 4.013, -2.838], [0.0, 0.0, -1.419], [0.0, 4.013, -1.419], [-4.013, 4.013, -1.419], [0.0, 2.007, 0.0], [0.0, 6.02, 0.0], [-4.013, 6.02, 0.0], [-2.007, 6.02, 1.419], [2.007, 2.007, 1.419], [-2.007, 2.007, 1.419], [-6.02, 4.013, 2.838], [2.007, 4.013, 2.838], [-2.007, 4.013, 2.838], [0.0, 4.013, 4.257], [-4.013, 4.013, 4.257], [-8.027, 4.013, 4.257], [0.016, 6.022, 5.683], [-4.037, 6.015, 5.687], [0.0, 2.008, 5.69], [-2.007, 5.944, 7.071], [-1.998, 2.068, 7.128], [1.988, 2.011, 7.138], [-6.004, 3.914, 8.464], [1.924, 4.083, 8.539], [-1.99, 4.04, 8.645], [-4.026, 7.979, 9.85], [-4.069, 3.804, 9.988], [0.014, 4.251, 10.148], [-4.805, 5.947, 11.031], [0.674, 1.978, 11.054], [-3.608, 2.195, 12.005], [-2.11, 3.637, 13.256], [0.334, 1.363, 13.354], [-5.351, 2.898, 13.36], [-4.479, 6.089, 13.365], [1.158, 4.467, 13.413], [3.036, 3.959, 14.779], [-2.644, 5.467, 14.782], [-5.856, 4.763, 14.793], [-0.305, 3.152, 14.81], [-3.443, 2.351, 14.85], [1.629, 2.604, 16.39], [-3.178, 7.391, 16.392], [-0.805, 4.99, 16.417], [-4.004, 4.199, 16.419], [-1.579, 1.777, 16.423], [2.994, 3.926, 17.952], [-5.865, 4.757, 17.949], [-3.453, 2.332, 17.955], [-0.219, 3.142, 17.954], [-2.647, 5.558, 17.961], [-4.5, 6.097, 19.539], [-5.303, 2.892, 19.536], [1.125, 4.492, 19.534], [0.317, 1.282, 19.535], [-2.089, 3.689, 19.533], [2.978, 3.943, 21.108], [-5.854, 4.749, 21.108], [-3.442, 2.337, 21.108], [-0.232, 3.139, 21.108], [-2.64, 5.547, 21.108], [-3.192, 7.406, 22.675], [-4.0, 4.195, 22.679], [-1.586, 1.78, 22.681], [1.624, 2.588, 22.679], [-0.784, 4.994, 22.68], [2.994, 3.927, 24.267], [-5.865, 4.759, 24.269], [-3.44, 2.345, 24.262], [-0.232, 3.127, 24.263], [-2.649, 5.558, 24.256]]}, "structure_relaxed_in_r2scan": {"lattice_angstrom": [[4.013, 4.013, 0.0], [-8.027, 4.013, 0.0], [-3.13, 0.888, 42.255]], "species": ["S", "S", "S", "S", "S", "Ti", "Ti", "Ti", "Ti", "Ti", "S", "S", "S", "S", "S", "Ti", "Ge", "Ge", "Ge", "Ge", "Ge", "Ge", "Ge", "Ge", "Ge", "Ge", "Ge", "Ge", "Ge", "Ge", "Ge", "Ge", "Ge", "Ge", "Ge", "Ge", "Ge", "Ge", "Ge", "Ge", "Ge", "Ge", "Ge", "Ge", "Ge", "Ge", "Ge", "Ge", "Ge", "Ge", "Ge", "Ge", "Ge", "Ge", "Ge", "Ge", "Ge", "Ge", "Ge", "Ge", "Ge", "Ge", "Ge", "Ge", "Ge", "Ti", "S", "S", "S", "S", "S", "Ti", "Ti", "Ti", "Ti", "Ti", "S", "S", "S", "S", "S", "Ti", "Ti", "Ti", "Ti", "Ti", "S", "S", "S", "S", "S", "Ti", "Ti", "Ti", "Ti", "Ti", "S", "S", "S", "S", "S", "Ti", "Ti", "Ti", "Ti", "Ti"], "cartesian_positions_angstrom": [[1.036, 2.809, -16.399], [-3.787, 7.602, -16.409], [-2.18, 1.998, -16.403], [-1.367, 5.205, -16.398], [-4.586, 4.394, -16.396], [-0.334, 1.446, -14.79], [-5.122, 6.265, -14.791], [-2.712, 3.875, -14.779], [0.491, 4.676, -14.768], [-1.939, 7.008, -14.766], [-6.472, 4.871, -13.364], [-4.059, 2.502, -13.346], [-3.345, 5.688, -13.324], [-0.866, 3.351, -13.294], [2.371, 4.096, -13.271], [-0.238, 1.555, -11.975], [-3.988, 5.344, -11.033], [-3.955, 2.793, -11.011], [1.758, 1.983, -10.147], [-1.821, 2.048, -9.973], [-1.968, 6.037, -9.844], [1.974, 3.984, -8.62], [-6.091, 4.09, -8.518], [-1.901, 4.001, -8.459], [3.951, 4.008, -7.112], [-4.013, 4.034, -7.145], [0.072, 4.004, -7.052], [-4.014, 6.018, -5.687], [-0.005, 1.988, -5.67], [0.007, 6.044, -5.688], [-2.007, 2.007, -4.257], [-2.007, 6.02, -4.257], [-6.02, 6.02, -4.257], [-2.007, 4.013, -2.838], [-6.02, 4.013, -2.838], [2.007, 4.013, -2.838], [0.0, 0.0, -1.419], [0.0, 4.013, -1.419], [-4.013, 4.013, -1.419], [0.0, 2.007, 0.0], [0.0, 6.02, 0.0], [-4.013, 6.02, 0.0], [-2.007, 6.02, 1.419], [2.007, 2.007, 1.419], [-2.007, 2.007, 1.419], [-6.02, 4.013, 2.838], [2.007, 4.013, 2.838], [-2.007, 4.013, 2.838], [0.0, 4.013, 4.257], [-4.013, 4.013, 4.257], [-8.027, 4.013, 4.257], [0.018, 6.025, 5.666], [-4.036, 6.014, 5.685], [-0.001, 2.008, 5.684], [-1.996, 5.952, 7.05], [-2.003, 2.072, 7.111], [1.985, 2.01, 7.137], [-6.008, 3.913, 8.449], [1.928, 4.086, 8.51], [-1.976, 4.049, 8.618], [-4.031, 7.994, 9.834], [-4.058, 3.838, 9.964], [0.026, 4.263, 10.142], [-4.799, 5.968, 11.001], [0.676, 1.986, 11.027], [-3.572, 2.253, 11.964], [-2.091, 3.657, 13.248], [0.335, 1.347, 13.316], [-5.359, 2.883, 13.288], [-4.503, 6.074, 13.334], [1.151, 4.476, 13.349], [3.017, 3.955, 14.75], [-2.662, 5.524, 14.752], [-5.876, 4.74, 14.77], [-0.249, 3.135, 14.777], [-3.45, 2.352, 14.78], [1.628, 2.591, 16.38], [-3.196, 7.394, 16.38], [-0.797, 4.992, 16.387], [-4.0, 4.195, 16.389], [-1.577, 1.79, 16.39], [2.971, 3.945, 17.945], [-5.855, 4.729, 17.943], [-3.444, 2.327, 17.95], [-0.228, 3.147, 17.948], [-2.642, 5.548, 17.941], [-4.503, 6.093, 19.532], [-5.305, 2.881, 19.537], [1.117, 4.491, 19.539], [0.314, 1.28, 19.537], [-2.097, 3.687, 19.537], [2.972, 3.937, 21.118], [-5.849, 4.74, 21.118], [-3.449, 2.339, 21.119], [-0.238, 3.14, 21.119], [-2.648, 5.546, 21.116], [-3.194, 7.403, 22.702], [-3.996, 4.193, 22.698], [-1.591, 1.784, 22.697], [1.618, 2.587, 22.701], [-0.788, 4.998, 22.699], [2.972, 3.945, 24.292], [-5.847, 4.741, 24.29], [-3.445, 2.341, 24.288], [-0.251, 3.131, 24.289], [-2.649, 5.546, 24.294]]}}, {"contact_face": "(0001)", "contact_strains_percent": [0.3, -3.5], "area_angstrom2": 80.5, "formula": "Ge93S45Ti38", "electron_barrier_eV": 0.52, "hole_barrier_eV": 0.14, "interface_energy_J_per_m2": 0.98, "k_mesh": [6, 2, 1], "largest_force_eV_per_angstrom": 0.074, "relaxation_settled": true, "thickest_mixed_layer_angstrom": 0.0, "contact_atoms": 83, "contact_atoms_over_3.6_angstrom_from_the_semiconductors": 69, "structure_from_the_learned_potential": {"lattice_angstrom": [[4.013, 4.013, 0.0], [-12.04, 8.027, 0.0], [-5.809, 1.763, 42.475]], "species": ["S", "S", "S", "S", "S", "S", "S", "S", "S", "Ti", "Ti", "Ti", "Ti", "Ti", "Ti", "Ti", "Ti", "Ti", "S", "S", "S", "S", "S", "S", "S", "S", "S", "Ti", "Ge", "Ge", "Ge", "Ge", "Ge", "Ge", "Ge", "Ge", "Ge", "Ge", "Ge", "Ge", "Ge", "Ge", "Ge", "Ge", "Ge", "Ge", "Ge", "Ge", "Ge", "Ge", "Ge", "Ge", "Ge", "Ge", "Ge", "Ge", "Ge", "Ge", "Ge", "Ge", "Ge", "Ge", "Ge", "Ge", "Ge", "Ge", "Ge", "Ge", "Ge", "Ge", "Ge", "Ge", "Ge", "Ge", "Ge", "Ge", "Ge", "Ge", "Ge", "Ge", "Ge", "Ge", "Ge", "Ge", "Ge", "Ge", "Ge", "Ge", "Ge", "Ge", "Ge", "Ge", "Ge", "Ge", "Ge", "Ge", "Ge", "Ge", "Ge", "Ge", "Ge", "Ge", "Ge", "Ge", "Ge", "Ge", "Ge", "Ge", "Ge", "Ge", "Ge", "Ge", "Ge", "Ge", "Ge", "Ge", "Ge", "Ge", "Ge", "Ge", "Ge", "Ti", "S", "S", "S", "S", "S", "S", "S", "S", "S", "Ti", "Ti", "Ti", "Ti", "Ti", "Ti", "Ti", "Ti", "Ti", "S", "S", "S", "S", "S", "S", "S", "S", "S", "Ti", "Ti", "Ti", "Ti", "Ti", "Ti", "Ti", "Ti", "Ti", "S", "S", "S", "S", "S", "S", "S", "S", "S", "Ti", "Ti", "Ti", "Ti", "Ti", "Ti", "Ti", "Ti", "Ti"], "cartesian_positions_angstrom": [[-8.251, 10.732, -18.039], [0.668, 1.809, -18.036], [-1.568, 4.031, -18.029], [-9.129, 7.584, -18.029], [-3.789, 6.251, -18.016], [-6.001, 8.482, -18.016], [-0.684, 7.15, -18.013], [1.551, 4.944, -18.01], [-6.899, 5.348, -17.993], [-7.81, 8.931, -16.399], [-3.359, 4.463, -16.381], [1.972, 3.144, -16.377], [-10.932, 8.044, -16.381], [-0.305, 5.342, -16.358], [-1.093, 2.27, -16.351], [-5.56, 6.698, -16.343], [-4.67, 9.793, -16.336], [-2.483, 7.519, -16.324], [-9.61, 9.358, -14.939], [-6.496, 10.253, -14.934], [3.346, 4.422, -14.925], [-7.397, 7.187, -14.906], [-2.919, 2.61, -14.891], [0.224, 3.593, -14.861], [-4.271, 8.016, -14.841], [-5.204, 4.879, -14.827], [-2.064, 5.723, -14.759], [-3.475, 4.332, -13.399], [-7.215, 7.903, -12.636], [3.145, 4.063, -12.612], [0.599, 4.07, -12.538], [-4.674, 7.925, -12.502], [0.034, 6.35, -11.58], [-8.04, 10.003, -11.525], [-4.027, 5.814, -11.347], [-0.041, 2.011, -11.338], [-7.98, 5.972, -11.326], [-1.943, 6.078, -10.039], [-6.049, 10.112, -9.999], [-10.015, 9.93, -9.99], [-2.08, 2.11, -9.971], [-5.991, 5.926, -9.875], [2.0, 4.018, -8.617], [-6.028, 8.042, -8.576], [-1.972, 4.092, -8.544], [-10.037, 8.016, -8.478], [-1.991, 7.971, -8.468], [0.028, 4.017, -7.127], [3.975, 4.02, -7.12], [-4.032, 8.023, -7.107], [-8.006, 8.025, -7.1], [-3.975, 4.027, -7.097], [-0.004, 2.014, -5.69], [-8.023, 6.016, -5.68], [-8.031, 10.041, -5.685], [0.016, 6.021, -5.687], [-4.021, 6.026, -5.673], [-6.02, 10.033, -4.257], [-2.007, 6.02, -4.257], [-6.02, 6.02, -4.257], [2.007, 2.007, -4.257], [-2.007, 2.007, -4.257], [-10.033, 8.027, -2.838], [-2.007, 8.027, -2.838], [-6.02, 8.027, -2.838], [2.007, 4.013, -2.838], [-2.007, 4.013, -2.838], [-4.013, 8.027, -1.419], [0.0, 4.013, -1.419], [-4.013, 4.013, -1.419], [-8.027, 8.027, -1.419], [4.013, 4.013, -1.419], [-8.027, 6.02, 0.0], [0.0, 6.02, 0.0], [-4.013, 6.02, 0.0], [-8.027, 10.033, 0.0], [0.0, 2.007, 0.0], [-2.007, 6.02, 1.419], [2.007, 2.007, 1.419], [-2.007, 2.007, 1.419], [-6.02, 6.02, 1.419], [-6.02, 10.033, 1.419], [-2.007, 8.027, 2.838], [2.007, 4.013, 2.838], [-2.007, 4.013, 2.838], [-6.02, 8.027, 2.838], [-10.033, 8.027, 2.838], [0.0, 4.013, 4.257], [-8.027, 8.027, 4.257], [4.013, 4.013, 4.257], [-4.013, 4.013, 4.257], [-4.013, 8.027, 4.257], [-0.006, 6.035, 5.687], [-8.038, 10.036, 5.68], [-0.002, 1.997, 5.674], [-4.012, 6.015, 5.69], [-8.026, 6.015, 5.686], [-2.002, 2.035, 7.096], [-6.031, 10.047, 7.1], [-10.045, 10.006, 7.108], [-6.02, 5.972, 7.118], [-2.01, 6.039, 7.128], [-6.044, 8.013, 8.474], [1.934, 4.019, 8.468], [-1.941, 4.035, 8.545], [-10.031, 8.01, 8.578], [-2.014, 8.01, 8.616], [3.903, 4.029, 9.873], [-3.924, 3.922, 9.971], [-4.131, 8.029, 9.985], [-7.96, 7.982, 9.998], [0.042, 4.055, 10.043], [-8.087, 10.064, 11.32], [-4.022, 5.963, 11.332], [-0.222, 1.972, 11.353], [-8.072, 5.987, 11.52], [0.306, 6.033, 11.58], [-10.144, 9.357, 12.497], [-1.969, 6.608, 12.537], [-5.983, 5.14, 12.608], [-10.172, 6.815, 12.634], [-1.715, 2.544, 13.395], [-0.325, 3.95, 14.757], [-1.171, 0.811, 14.821], [-10.073, 9.767, 14.834], [-2.458, 6.236, 14.855], [-3.439, 3.091, 14.886], [-6.893, 10.657, 14.898], [-5.644, 5.344, 14.92], [-7.839, 7.541, 14.934], [-4.72, 8.442, 14.94], [1.469, 3.53, 16.321], [-8.3, 9.37, 16.335], [-11.393, 8.48, 16.34], [-3.784, 4.919, 16.349], [-0.709, 5.711, 16.357], [-2.906, 7.983, 16.377], [-6.037, 7.121, 16.38], [-1.586, 2.654, 16.377], [-9.168, 6.231, 16.399], [-8.727, 11.155, 17.989], [-5.118, 3.552, 18.006], [1.101, 5.33, 18.007], [0.203, 2.226, 18.01], [-9.608, 8.04, 18.012], [-2.018, 4.444, 18.024], [-6.493, 8.923, 18.024], [-4.241, 6.68, 18.031], [-7.358, 5.788, 18.033], [-3.818, 4.879, 19.619], [-0.684, 5.774, 19.616], [-6.05, 7.119, 19.625], [-2.906, 8.005, 19.618], [-8.291, 9.361, 19.614], [-9.175, 6.232, 19.617], [1.534, 3.544, 19.612], [-11.411, 8.449, 19.607], [-1.593, 2.641, 19.621], [-3.385, 3.086, 21.243], [-0.263, 3.969, 21.238], [-5.618, 5.318, 21.238], [-2.492, 6.206, 21.234], [-7.855, 7.547, 21.234], [-4.725, 8.438, 21.229], [-10.086, 9.765, 21.236], [-6.964, 10.663, 21.233], [-1.16, 0.847, 21.24], [-3.82, 4.906, 22.855], [-0.691, 5.776, 22.848], [-6.05, 7.127, 22.856], [-2.932, 8.007, 22.854], [-8.282, 9.346, 22.861], [-9.184, 6.217, 22.852], [1.55, 3.534, 22.861], [-11.403, 8.44, 22.866], [-1.579, 2.651, 22.856]]}, "structure_relaxed_in_r2scan": {"lattice_angstrom": [[4.013, 4.013, 0.0], [-12.04, 8.027, 0.0], [-5.804, 1.755, 42.422]], "species": ["S", "S", "S", "S", "S", "S", "S", "S", "S", "Ti", "Ti", "Ti", "Ti", "Ti", "Ti", "Ti", "Ti", "Ti", "S", "S", "S", "S", "S", "S", "S", "S", "S", "Ti", "Ge", "Ge", "Ge", "Ge", "Ge", "Ge", "Ge", "Ge", "Ge", "Ge", "Ge", "Ge", "Ge", "Ge", "Ge", "Ge", "Ge", "Ge", "Ge", "Ge", "Ge", "Ge", "Ge", "Ge", "Ge", "Ge", "Ge", "Ge", "Ge", "Ge", "Ge", "Ge", "Ge", "Ge", "Ge", "Ge", "Ge", "Ge", "Ge", "Ge", "Ge", "Ge", "Ge", "Ge", "Ge", "Ge", "Ge", "Ge", "Ge", "Ge", "Ge", "Ge", "Ge", "Ge", "Ge", "Ge", "Ge", "Ge", "Ge", "Ge", "Ge", "Ge", "Ge", "Ge", "Ge", "Ge", "Ge", "Ge", "Ge", "Ge", "Ge", "Ge", "Ge", "Ge", "Ge", "Ge", "Ge", "Ge", "Ge", "Ge", "Ge", "Ge", "Ge", "Ge", "Ge", "Ge", "Ge", "Ge", "Ge", "Ge", "Ge", "Ge", "Ge", "Ti", "S", "S", "S", "S", "S", "S", "S", "S", "S", "Ti", "Ti", "Ti", "Ti", "Ti", "Ti", "Ti", "Ti", "Ti", "S", "S", "S", "S", "S", "S", "S", "S", "S", "Ti", "Ti", "Ti", "Ti", "Ti", "Ti", "Ti", "Ti", "Ti", "S", "S", "S", "S", "S", "S", "S", "S", "S", "Ti", "Ti", "Ti", "Ti", "Ti", "Ti", "Ti", "Ti", "Ti"], "cartesian_positions_angstrom": [[-8.244, 10.726, -18.009], [0.676, 1.794, -18.001], [-1.571, 4.03, -17.984], [-9.136, 7.604, -18.001], [-3.808, 6.258, -17.974], [-6.028, 8.501, -17.981], [-0.691, 7.15, -17.968], [1.552, 4.927, -17.978], [-6.925, 5.356, -17.954], [-7.834, 8.962, -16.355], [-3.364, 4.462, -16.317], [1.971, 3.111, -16.36], [-10.908, 8.027, -16.349], [-0.272, 5.326, -16.321], [-1.095, 2.253, -16.321], [-5.597, 6.714, -16.312], [-4.715, 9.82, -16.31], [-2.512, 7.55, -16.288], [-9.623, 9.368, -14.86], [-6.502, 10.26, -14.84], [3.344, 4.399, -14.894], [-7.41, 7.206, -14.849], [-2.897, 2.612, -14.841], [0.228, 3.577, -14.823], [-4.294, 8.015, -14.804], [-5.232, 4.902, -14.783], [-2.043, 5.748, -14.72], [-3.496, 4.349, -13.402], [-7.207, 7.904, -12.603], [3.161, 4.054, -12.599], [0.622, 4.044, -12.518], [-4.686, 7.958, -12.477], [0.044, 6.33, -11.594], [-8.035, 10.001, -11.502], [-4.031, 5.848, -11.362], [-0.042, 1.998, -11.331], [-8.001, 5.987, -11.312], [-1.94, 6.068, -10.05], [-6.054, 10.104, -9.966], [-10.018, 9.918, -9.976], [-2.08, 2.096, -9.959], [-5.997, 5.923, -9.878], [1.999, 4.01, -8.621], [-6.031, 8.027, -8.58], [-1.986, 4.085, -8.545], [-10.036, 8.014, -8.459], [-1.983, 7.962, -8.475], [0.02, 4.01, -7.134], [3.973, 4.021, -7.118], [-4.029, 8.018, -7.119], [-8.004, 8.017, -7.097], [-3.98, 4.024, -7.092], [-0.006, 2.013, -5.689], [-8.022, 6.009, -5.682], [-8.031, 10.037, -5.688], [0.018, 6.014, -5.69], [-4.022, 6.024, -5.675], [-6.02, 10.033, -4.257], [-2.007, 6.02, -4.257], [-6.02, 6.02, -4.257], [2.007, 2.007, -4.257], [-2.007, 2.007, -4.257], [-10.033, 8.027, -2.838], [-2.007, 8.027, -2.838], [-6.02, 8.027, -2.838], [2.007, 4.013, -2.838], [-2.007, 4.013, -2.838], [-4.013, 8.027, -1.419], [0.0, 4.013, -1.419], [-4.013, 4.013, -1.419], [-8.027, 8.027, -1.419], [4.013, 4.013, -1.419], [-8.027, 6.02, 0.0], [0.0, 6.02, 0.0], [-4.013, 6.02, 0.0], [-8.027, 10.033, 0.0], [0.0, 2.007, 0.0], [-2.007, 6.02, 1.419], [2.007, 2.007, 1.419], [-2.007, 2.007, 1.419], [-6.02, 6.02, 1.419], [-6.02, 10.033, 1.419], [-2.007, 8.027, 2.838], [2.007, 4.013, 2.838], [-2.007, 4.013, 2.838], [-6.02, 8.027, 2.838], [-10.033, 8.027, 2.838], [0.0, 4.013, 4.257], [-8.027, 8.027, 4.257], [4.013, 4.013, 4.257], [-4.013, 4.013, 4.257], [-4.013, 8.027, 4.257], [-0.012, 6.037, 5.69], [-8.044, 10.038, 5.682], [-0.002, 1.997, 5.675], [-4.013, 6.013, 5.689], [-8.03, 6.015, 5.688], [-2.004, 2.037, 7.094], [-6.038, 10.052, 7.099], [-10.05, 10.014, 7.12], [-6.02, 5.977, 7.119], [-2.017, 6.037, 7.135], [-6.047, 8.02, 8.462], [1.93, 4.033, 8.477], [-1.947, 4.03, 8.547], [-10.047, 8.012, 8.582], [-2.021, 8.015, 8.622], [3.902, 4.032, 9.883], [-3.937, 3.936, 9.962], [-4.143, 8.038, 9.979], [-7.972, 7.989, 9.97], [0.034, 4.075, 10.054], [-8.079, 10.054, 11.318], [-4.04, 5.974, 11.335], [-0.193, 1.986, 11.367], [-8.077, 6.006, 11.506], [0.293, 6.06, 11.599], [-10.124, 9.357, 12.484], [-1.995, 6.637, 12.524], [-5.999, 5.164, 12.604], [-10.175, 6.836, 12.608], [-1.693, 2.526, 13.41], [-0.299, 3.974, 14.734], [-1.149, 0.786, 14.792], [-10.072, 9.749, 14.814], [-2.47, 6.244, 14.829], [-3.437, 3.12, 14.847], [-6.867, 10.646, 14.854], [-5.662, 5.346, 14.903], [-7.829, 7.542, 14.847], [-4.709, 8.435, 14.867], [1.504, 3.504, 16.302], [-8.268, 9.331, 16.32], [-11.374, 8.443, 16.32], [-3.794, 4.924, 16.329], [-0.723, 5.746, 16.329], [-2.94, 7.986, 16.367], [-6.053, 7.149, 16.355], [-1.589, 2.652, 16.325], [-9.128, 6.214, 16.364], [-8.718, 11.132, 17.966], [-5.137, 3.554, 17.987], [1.1, 5.325, 17.978], [0.209, 2.208, 17.984], [-9.588, 8.016, 17.99], [-2.021, 4.444, 17.995], [-6.471, 8.92, 18.013], [-4.256, 6.693, 18.009], [-7.363, 5.799, 18.018], [-3.823, 4.885, 19.579], [-0.684, 5.772, 19.578], [-6.041, 7.124, 19.61], [-2.921, 8.012, 19.594], [-8.275, 9.346, 19.585], [-9.164, 6.233, 19.61], [1.543, 3.541, 19.576], [-11.404, 8.428, 19.574], [-1.581, 2.639, 19.575], [-3.374, 3.09, 21.2], [-0.25, 3.976, 21.201], [-5.608, 5.323, 21.226], [-2.484, 6.212, 21.208], [-7.844, 7.555, 21.234], [-4.717, 8.445, 21.235], [-10.076, 9.77, 21.218], [-6.957, 10.669, 21.226], [-1.15, 0.849, 21.207], [-3.804, 4.883, 22.838], [-0.681, 5.776, 22.823], [-6.046, 7.122, 22.854], [-2.922, 7.997, 22.853], [-8.279, 9.349, 22.858], [-9.178, 6.224, 22.857], [1.542, 3.541, 22.847], [-11.418, 8.438, 22.862], [-1.572, 2.654, 22.824]]}}, {"contact_face": "(10-10)", "contact_strains_percent": [-1.1, -2.9], "area_angstrom2": 80.5, "formula": "Ge95S34Ti31", "electron_barrier_eV": 0.62, "hole_barrier_eV": 0.03, "interface_energy_J_per_m2": 1.19, "k_mesh": [4, 4, 1], "largest_force_eV_per_angstrom": 0.112, "relaxation_settled": true, "thickest_mixed_layer_angstrom": 0.0, "contact_atoms": 65, "contact_atoms_over_3.6_angstrom_from_the_semiconductors": 42, "structure_from_the_learned_potential": {"lattice_angstrom": [[4.013, 8.027, 0.0], [-8.027, 4.013, 0.0], [-1.261, 1.93, 39.726]], "species": ["S", "S", "S", "S", "Ti", "Ti", "Ti", "Ti", "Ti", "Ti", "Ti", "Ti", "S", "S", "S", "S", "S", "S", "Ge", "Ge", "Ge", "Ge", "Ge", "Ge", "Ge", "Ge", "Ge", "Ge", "Ge", "Ge", "Ge", "Ge", "Ge", "Ge", "Ge", "Ge", "Ge", "Ge", "Ge", "Ge", "Ge", "Ge", "Ge", "Ge", "Ge", "Ge", "Ge", "Ge", "Ge", "Ge", "Ge", "Ge", "Ge", "Ge", "Ge", "Ge", "Ge", "Ge", "Ge", "Ge", "Ge", "Ge", "Ge", "Ge", "Ge", "Ge", "Ge", "Ge", "Ge", "Ge", "Ge", "Ge", "Ge", "Ge", "Ge", "Ge", "Ge", "Ge", "Ge", "Ge", "Ge", "Ge", "Ge", "Ge", "Ge", "Ge", "Ge", "Ge", "Ge", "Ge", "Ge", "Ge", "Ge", "Ge", "Ge", "Ge", "Ge", "Ge", "Ge", "Ge", "Ge", "Ge", "Ge", "Ge", "Ge", "Ge", "Ge", "Ge", "Ge", "Ge", "Ge", "Ge", "Ge", "S", "S", "S", "S", "Ti", "Ti", "Ti", "Ti", "Ti", "Ti", "Ti", "S", "S", "S", "S", "S", "S", "S", "S", "Ti", "Ti", "Ti", "Ti", "Ti", "Ti", "Ti", "Ti", "S", "S", "S", "S", "S", "S", "S", "S", "Ti", "Ti", "Ti", "Ti", "Ti", "Ti", "Ti", "Ti", "S", "S", "S", "S"], "cartesian_positions_angstrom": [[0.238, 9.051, -16.784], [-2.81, 8.051, -16.765], [-0.691, 2.065, -16.724], [-5.765, 7.093, -16.644], [-6.685, 4.972, -15.976], [-3.725, 5.966, -15.922], [2.292, 8.056, -15.895], [-0.806, 6.995, -15.88], [-1.776, 10.05, -15.807], [-2.727, 3.004, -15.769], [0.226, 4.142, -15.742], [-4.774, 9.125, -15.719], [1.235, 6.165, -14.836], [-4.728, 4.008, -14.769], [-3.721, 11.202, -14.729], [-1.808, 5.059, -14.731], [-1.557, 8.401, -13.969], [-2.154, 1.382, -13.912], [-4.705, 8.025, -13.086], [0.762, 3.871, -13.058], [0.242, 8.309, -12.653], [-7.372, 3.877, -12.422], [-4.868, 4.024, -12.412], [0.172, 5.951, -11.617], [-4.118, 6.175, -11.499], [0.06, 2.083, -11.455], [-4.039, 9.807, -11.359], [-4.067, 2.102, -11.118], [-1.957, 6.029, -10.197], [-1.927, 2.077, -9.96], [1.999, 6.055, -9.955], [-6.03, 6.054, -9.911], [-2.091, 9.93, -9.823], [-1.974, 4.1, -8.597], [2.035, 8.068, -8.54], [-1.991, 7.898, -8.524], [-6.048, 4.008, -8.511], [2.001, 4.053, -8.504], [-3.998, 4.016, -7.145], [0.022, 8.021, -7.116], [-0.007, 4.054, -7.105], [-4.007, 7.995, -7.103], [4.01, 8.041, -7.076], [0.005, 10.039, -5.697], [-4.017, 6.0, -5.68], [-4.008, 10.02, -5.684], [-0.006, 2.035, -5.68], [0.007, 6.036, -5.67], [2.007, 6.02, -4.257], [-2.007, 2.007, -4.257], [-2.007, 6.02, -4.257], [-2.007, 10.033, -4.257], [-6.02, 6.02, -4.257], [2.007, 8.027, -2.838], [-2.007, 4.013, -2.838], [-2.007, 8.027, -2.838], [-6.02, 4.013, -2.838], [-6.02, 8.027, -2.838], [-4.013, 8.027, -1.419], [0.0, 0.0, -1.419], [0.0, 4.013, -1.419], [0.0, 8.027, -1.419], [-4.013, 4.013, -1.419], [-4.013, 10.033, 0.0], [0.0, 2.007, 0.0], [0.0, 6.02, 0.0], [0.0, 10.033, 0.0], [-4.013, 6.02, 0.0], [-2.007, 6.02, 1.419], [-2.007, 10.033, 1.419], [-6.02, 6.02, 1.419], [2.007, 6.02, 1.419], [-2.007, 2.007, 1.419], [-2.007, 8.027, 2.838], [-6.02, 4.013, 2.838], [-6.02, 8.027, 2.838], [2.007, 8.027, 2.838], [-2.007, 4.013, 2.838], [0.0, 4.013, 4.257], [0.0, 8.027, 4.257], [-4.013, 4.013, 4.257], [-4.013, 8.027, 4.257], [0.0, 0.0, 4.257], [-0.019, 6.019, 5.68], [0.012, 10.034, 5.68], [-4.009, 6.023, 5.688], [-4.016, 10.034, 5.682], [-0.008, 2.003, 5.686], [1.986, 6.017, 7.092], [-1.995, 10.029, 7.091], [-6.024, 6.016, 7.103], [-2.008, 2.037, 7.131], [-2.012, 5.982, 7.135], [2.032, 8.032, 8.497], [-2.049, 8.015, 8.5], [1.866, 4.013, 8.521], [-5.889, 4.004, 8.522], [-2.01, 4.007, 8.651], [-7.918, 4.079, 9.829], [-4.14, 7.945, 9.838], [-0.009, 8.035, 9.886], [-3.98, 4.012, 10.149], [-0.039, 4.004, 10.153], [-4.02, 10.026, 11.076], [-0.166, 6.156, 11.486], [0.126, 9.905, 11.502], [0.103, 1.886, 11.493], [-4.12, 6.117, 11.498], [2.076, 6.765, 12.416], [-2.108, 9.312, 12.446], [-1.825, 1.277, 12.914], [-2.217, 6.777, 12.935], [-6.017, 5.981, 13.074], [-3.51, 3.703, 14.241], [-0.443, 4.379, 14.304], [2.502, 5.43, 14.353], [-2.537, 10.535, 14.384], [1.535, 3.417, 15.287], [-1.576, 2.507, 15.324], [-5.459, 4.399, 15.329], [-2.367, 5.478, 15.338], [-3.505, 8.499, 15.4], [3.428, 7.412, 15.413], [0.513, 6.354, 15.524], [0.469, 1.433, 16.213], [-4.464, 6.444, 16.243], [1.431, 8.478, 16.245], [-1.455, 7.529, 16.273], [-5.005, 2.932, 17.185], [-2.007, 3.956, 17.209], [-4.011, 9.969, 17.214], [1.037, 4.868, 17.235], [-6.993, 3.953, 18.168], [1.977, 6.955, 18.132], [-4.039, 4.926, 18.199], [-0.956, 5.97, 18.139], [-0.04, 2.898, 18.164], [-2.988, 1.947, 18.208], [-4.942, 7.939, 18.153], [-2.021, 8.953, 18.209], [-6.025, 5.98, 19.166], [-1.004, 0.916, 19.16], [-2.985, 6.932, 19.17], [0.006, 7.963, 19.18], [-0.487, 4.438, 20.075], [-3.501, 3.433, 20.086], [2.514, 5.433, 20.066], [-2.503, 10.46, 20.075], [3.519, 7.438, 21.05], [0.523, 6.439, 21.072], [-5.509, 4.438, 21.021], [-2.497, 5.429, 21.066], [-1.493, 2.442, 21.087], [-0.49, 9.455, 21.085], [1.505, 3.466, 21.152], [-3.51, 8.453, 21.085], [0.52, 1.408, 22.004], [1.53, 8.432, 22.041], [-4.498, 6.42, 22.033], [-1.495, 7.427, 22.028]]}, "structure_relaxed_in_r2scan": {"lattice_angstrom": [[4.013, 8.027, 0.0], [-8.027, 4.013, 0.0], [-1.251, 1.918, 39.723]], "species": ["S", "S", "S", "S", "Ti", "Ti", "Ti", "Ti", "Ti", "Ti", "Ti", "Ti", "S", "S", "S", "S", "S", "S", "Ge", "Ge", "Ge", "Ge", "Ge", "Ge", "Ge", "Ge", "Ge", "Ge", "Ge", "Ge", "Ge", "Ge", "Ge", "Ge", "Ge", "Ge", "Ge", "Ge", "Ge", "Ge", "Ge", "Ge", "Ge", "Ge", "Ge", "Ge", "Ge", "Ge", "Ge", "Ge", "Ge", "Ge", "Ge", "Ge", "Ge", "Ge", "Ge", "Ge", "Ge", "Ge", "Ge", "Ge", "Ge", "Ge", "Ge", "Ge", "Ge", "Ge", "Ge", "Ge", "Ge", "Ge", "Ge", "Ge", "Ge", "Ge", "Ge", "Ge", "Ge", "Ge", "Ge", "Ge", "Ge", "Ge", "Ge", "Ge", "Ge", "Ge", "Ge", "Ge", "Ge", "Ge", "Ge", "Ge", "Ge", "Ge", "Ge", "Ge", "Ge", "Ge", "Ge", "Ge", "Ge", "Ge", "Ge", "Ge", "Ge", "Ge", "Ge", "Ge", "Ge", "Ge", "Ge", "S", "S", "S", "S", "Ti", "Ti", "Ti", "Ti", "Ti", "Ti", "Ti", "S", "S", "S", "S", "S", "S", "S", "S", "Ti", "Ti", "Ti", "Ti", "Ti", "Ti", "Ti", "Ti", "S", "S", "S", "S", "S", "S", "S", "S", "Ti", "Ti", "Ti", "Ti", "Ti", "Ti", "Ti", "Ti", "S", "S", "S", "S"], "cartesian_positions_angstrom": [[0.238, 9.045, -16.788], [-2.812, 8.054, -16.727], [-0.697, 2.066, -16.698], [-5.753, 7.082, -16.598], [-6.705, 4.979, -15.964], [-3.708, 5.972, -15.898], [2.282, 8.052, -15.878], [-0.827, 6.996, -15.828], [-1.768, 10.05, -15.808], [-2.737, 2.996, -15.742], [0.224, 4.144, -15.756], [-4.774, 9.146, -15.733], [1.232, 6.155, -14.843], [-4.737, 4.013, -14.736], [-3.723, 11.193, -14.712], [-1.791, 5.039, -14.724], [-1.566, 8.406, -13.956], [-2.154, 1.356, -13.88], [-4.704, 8.025, -13.061], [0.768, 3.881, -13.013], [0.232, 8.275, -12.642], [-7.389, 3.882, -12.386], [-4.882, 4.031, -12.392], [0.169, 5.932, -11.574], [-4.12, 6.174, -11.481], [0.055, 2.086, -11.431], [-4.039, 9.802, -11.351], [-4.072, 2.089, -11.129], [-1.963, 6.032, -10.174], [-1.936, 2.072, -9.946], [2.006, 6.048, -9.938], [-6.029, 6.05, -9.892], [-2.091, 9.938, -9.813], [-1.974, 4.094, -8.583], [2.025, 8.063, -8.536], [-1.994, 7.907, -8.514], [-6.046, 4.012, -8.502], [1.997, 4.049, -8.493], [-3.996, 4.011, -7.138], [0.017, 8.016, -7.109], [-0.009, 4.051, -7.094], [-4.01, 7.998, -7.095], [4.004, 8.043, -7.079], [0.005, 10.034, -5.695], [-4.019, 6.0, -5.679], [-4.008, 10.026, -5.684], [-0.009, 2.029, -5.678], [0.008, 6.034, -5.665], [2.007, 6.02, -4.257], [-2.007, 2.007, -4.257], [-2.007, 6.02, -4.257], [-2.007, 10.033, -4.257], [-6.02, 6.02, -4.257], [2.007, 8.027, -2.838], [-2.007, 4.013, -2.838], [-2.007, 8.027, -2.838], [-6.02, 4.013, -2.838], [-6.02, 8.027, -2.838], [-4.013, 8.027, -1.419], [0.0, 0.0, -1.419], [0.0, 4.013, -1.419], [0.0, 8.027, -1.419], [-4.013, 4.013, -1.419], [-4.013, 10.033, 0.0], [0.0, 2.007, 0.0], [0.0, 6.02, 0.0], [0.0, 10.033, 0.0], [-4.013, 6.02, 0.0], [-2.007, 6.02, 1.419], [-2.007, 10.033, 1.419], [-6.02, 6.02, 1.419], [2.007, 6.02, 1.419], [-2.007, 2.007, 1.419], [-2.007, 8.027, 2.838], [-6.02, 4.013, 2.838], [-6.02, 8.027, 2.838], [2.007, 8.027, 2.838], [-2.007, 4.013, 2.838], [0.0, 4.013, 4.257], [0.0, 8.027, 4.257], [-4.013, 4.013, 4.257], [-4.013, 8.027, 4.257], [0.0, 0.0, 4.257], [-0.017, 6.019, 5.677], [0.008, 10.035, 5.677], [-4.012, 6.026, 5.684], [-4.018, 10.034, 5.682], [-0.01, 2.0, 5.682], [1.985, 6.019, 7.089], [-1.997, 10.037, 7.088], [-6.026, 6.02, 7.094], [-2.011, 2.037, 7.122], [-2.011, 5.99, 7.126], [2.03, 8.036, 8.491], [-2.051, 8.022, 8.492], [1.868, 4.016, 8.514], [-5.893, 4.014, 8.514], [-2.011, 4.011, 8.626], [-7.921, 4.086, 9.814], [-4.14, 7.953, 9.822], [-0.012, 8.042, 9.868], [-3.976, 4.027, 10.128], [-0.048, 3.997, 10.135], [-4.013, 10.036, 11.058], [-0.17, 6.163, 11.454], [0.133, 9.91, 11.473], [0.088, 1.884, 11.482], [-4.117, 6.131, 11.479], [2.077, 6.75, 12.381], [-2.104, 9.342, 12.423], [-1.85, 1.251, 12.897], [-2.201, 6.812, 12.891], [-6.026, 5.981, 13.028], [-3.516, 3.705, 14.217], [-0.436, 4.392, 14.29], [2.506, 5.444, 14.325], [-2.522, 10.512, 14.384], [1.562, 3.423, 15.254], [-1.553, 2.522, 15.31], [-5.469, 4.405, 15.301], [-2.379, 5.47, 15.302], [-3.516, 8.477, 15.384], [3.433, 7.429, 15.387], [0.535, 6.35, 15.508], [0.475, 1.436, 16.215], [-4.471, 6.433, 16.252], [1.439, 8.484, 16.239], [-1.453, 7.514, 16.234], [-5.007, 2.909, 17.179], [-1.993, 3.952, 17.218], [-4.012, 9.956, 17.198], [1.044, 4.872, 17.23], [-6.988, 3.956, 18.103], [1.98, 6.953, 18.08], [-4.054, 4.922, 18.14], [-0.945, 5.977, 18.063], [-0.045, 2.896, 18.134], [-2.959, 1.942, 18.184], [-4.936, 7.943, 18.127], [-2.043, 8.929, 18.168], [-6.024, 5.965, 19.163], [-0.993, 0.907, 19.161], [-2.984, 6.917, 19.17], [0.012, 7.953, 19.164], [-0.484, 4.452, 20.096], [-3.496, 3.439, 20.086], [2.515, 5.429, 20.087], [-2.503, 10.44, 20.072], [3.538, 7.443, 21.09], [0.534, 6.433, 21.165], [-5.523, 4.433, 21.057], [-2.502, 5.428, 21.125], [-1.492, 2.443, 21.119], [-0.473, 9.457, 21.088], [1.504, 3.447, 21.182], [-3.521, 8.444, 21.154], [0.519, 1.398, 22.025], [1.544, 8.443, 22.041], [-4.507, 6.402, 22.057], [-1.491, 7.435, 22.033]]}}], "notes_on_the_results": {"notes": ["at hole barriers under 0.02 eV the Fermi level is inside r²SCAN's own valence band, whose holes may hold the barrier up", "the search could add or remove atoms at the chemical potentials given, as if from a reservoir, and the interface energy includes what that gained; had the two crystals been their only source, with pure elements left over, the same cells would give 1.80 J/m², or less if those elements reacted in turn"]}, "run_times": ["structure search with the learned potential PET-MAD, 3 runs (106 to 176 atoms): 526 to 1,109 s each on 16 vCPUs (AMD EPYC).", "r²SCAN relaxation in our DFT code, 3 runs (106 to 176 atoms): 128 to 476 s each on 16 vCPUs (AMD EPYC, Intel Xeon).", "r²SCAN single point in our DFT code (106 atoms): 424 s on 16 vCPUs (AMD EPYC).", "r²SCAN single point in our DFT code, 2 runs (160 to 176 atoms): 148 to 162 s each on 60 vCPUs (AMD EPYC)."]}